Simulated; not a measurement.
{"formula": "CaMn4P12", "space_group": "Im-3", "property": "a calculation that gave no result", "of": {"calculation": "magnetocrystalline anisotropy", "settings": {"functional": "r2SCAN", "self-consistent": false}}, "method": {"name": "magnetocrystalline anisotropy, for the crystal as relaxed in r²SCAN", "program": "dft"}, "notes": ["The remaining notes are on the crystal's structure and ground state.", "r²SCAN can give a metal moments that are too large, or that the real one lacks, and can choose the wrong order."], "structure": {"cell": {"a": 7.962}, "sites": [["Ca", "2a", 0, 0, 0], ["Mn", "8c", 0.25, 0.25, 0.25], ["P", "24g", 0, 0.1434, 0.3547]], "relaxed_in": "r²SCAN", "starting_structure": "a calculated one from the Alexandria database"}, "ground_state": {"method": "r²SCAN", "program": "dft", "energy_above_hull_meV_per_atom": 81, "magnetic_order": "ferromagnetic"}, "notes_on_the_results": {"notes": ["No orbital moments are given, since the spins' response to spin–orbit coupling comes out unstable. By its cubic symmetry the crystal has no anisotropy of second order. An unstable response may be the method's fault, or the calculated collinear order may be no minimum."]}, "run_times": {"this_calculation": ["r²SCAN single point with force-theorem magnetic anisotropy, stopped by an error, 3 runs (17 atoms, 6×6×6 k-mesh, spin-polarised): 20 to 93 s each on 16 vCPUs, summing to 3.0 min."]}}